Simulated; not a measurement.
{"formula": "TaV2C2", "space_group": "R-3m", "property": "orbital make-up of the electronic states", "method": {"name": "r²SCAN, with Löwdin's projections of the states", "program": "our DFT code", "known_error": "In our tests on 61 crystals, our DFT code and VASP agreed within 0.05 eV on a centre and 1 point on a share nine times in ten, but another choice of orbitals often changes a share by 10 to 60% of itself, and typically moves a centre by 0.1 eV, or by 0.3 for an early metal's d and 0.7 for a metal's p."}, "notes": ["Our DFT code projects the states on free atoms' orbitals, made orthogonal by Löwdin's method, and our own script averages over energy, so counts and shares are approximate.", "A shell's centre is the mean energy of the middle 80% of its filled states, over all its element's atoms, and its marks are the means around their 10% and 90% points. Its count includes its share of the bonds, so a formally empty shell has one too.", "Energies are from the Fermi level, and states are counted down to −17 eV. A shell may have gaps between its marks, so its centre is a mean and needn't be a level. Weight in a distant band can pull a mark far out, and the centre too.", "Densities of states are of both spins, and are converged to about 5%, except beside narrow peaks and in dips. Those at the Fermi level are averaged over about 0.1 eV, so beside a steep edge they take in its tail.", "The rest of the states lies in shells that aren't named, such as most elements' outer s, or in no orbital, as between the atoms. Most metals' empty p shells aren't projected on, so their neighbours' counts and shares take in part of that weight.", "These states are calculated without spin–orbit coupling, which would split Ta 5d."], "structure": {"cell": {"a": 3.02, "c": 21.026}, "sites": [["Ta", "3a", 0, 0, 0], ["V", "6c", 0, 0, 0.2195], ["C", "6c", 0, 0, 0.3985]], "relaxed_in": "r²SCAN", "starting_structure": "a calculated one from the Alexandria database"}, "values": {"filled_shells": {"Ta 5d": {"electrons_per_atom": 3.8, "centre_eV": null, "lower_mark_eV": null, "upper_mark_eV": -1.3}, "V 3d": {"electrons_per_atom": 3.8, "centre_eV": -2.56, "lower_mark_eV": -6.1, "upper_mark_eV": -0.6}, "C 2p": {"electrons_per_atom": 3.3, "centre_eV": -4.89, "lower_mark_eV": -6.8, "upper_mark_eV": -3.2}}, "states_at_the_fermi_level_per_eV_per_atom": 0.49, "mean_states_per_eV_per_atom_in_ranges_from_the_fermi_level": {"−1.5 to 0 eV": 0.43, "−0.3 to 0 eV": 0.36, "0 to 0.3 eV": 0.65, "0 to 1.5 eV": 0.78}, "shares_at_the_fermi_level_percent": {"V 3d": 79, "Ta 5d": 10, "C 2p": 9, "the rest": 3}, "states_at_the_fermi_level_per_eV_per_atom_of_its_element": {"Ta 5d": 0.25, "V 3d": 0.95, "C 2p": 0.1}}, "ground_state": {"method": "r²SCAN", "program": "our DFT code", "energy_above_hull_meV_per_atom": 66, "magnetic_order": "none"}, "notes_on_the_results": {"notes": ["Part of Ta 5d lies far down, among the s bands, which pull its lower mark down to −11.3 eV, and can pull its centre too, which comes out at −4.98 eV, so neither is given as a value.", "Within 1.5 eV of the Fermi level the density of states, per eV and atom and averaged over about 0.1 eV, is highest (0.99) at the upper end of that range. Within 1.5 eV of the Fermi level it is lowest (0.25) at −0.60 eV."]}, "run_times": {"this_property": ["Our DFT code, r²SCAN single point with density of states (5 atoms, 14×14×14 k-mesh, 25×25×25 k-mesh for the density of states): 42 s on 16 vCPUs (Intel Xeon)."]}}